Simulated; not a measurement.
{"formula": "Mg5AgZn4", "space_group": "P4/mmm", "property": "optical response and colour of a metal", "method": {"name": "r²SCAN", "program": "dft", "known_error": "In our tests on 21 metals, its reflectance near 633 nm missed the measured one by 4 percentage points in the median, but by 19 to 28 in copper, TiN and AuAl₂, and in an earlier test by 38 in VN."}, "notes": ["The spectrum is that of independent particles, without local fields or spin–orbit coupling. The free electrons' damping isn't calculated, but taken as 0.1 eV. The transitions between bands are smeared by 0.1 eV, and their lifetimes, which would smooth peaks and dips, are left out.", "A reflectance is a flat surface's at normal incidence, and the colour is that of its mirror reflection in daylight. They and ε are means over polarisations. The film is free-standing and has that mean ε, and the sunlight is AM1.5G. The sphere is far smaller than the wavelength, and a value for a range is a mean over photon energy. The dip is the lowest clear local minimum from 390 to 750 nm, and its place is only rough.", "The lowest plasmon is taken as the first energy at which ε₁ rises through zero with an ε₂ under 2, or under 5 if that zero is sharp. The strongest peak of energy loss can lie far higher. Over 8 eV ε₁ often grazes zero, so the plasmon can be many eV wide, and another zero could have counted. Its energy hasn't been tested against measurement."], "structure": {"cell": {"a": 3.302, "c": 16.051}, "sites": [["Mg", "1a", 0, 0, 0], ["Mg", "2g", 0, 0, 0.1981], ["Mg", "2g", 0, 0, 0.3979], ["Ag", "1d", 0.5, 0.5, 0.5], ["Zn", "2h", 0.5, 0.5, 0.0988], ["Zn", "2h", 0.5, 0.5, 0.2974]], "relaxed_in": "r²SCAN", "starting_structure": "a calculated one from the Alexandria database"}, "values": {"unscreened_plasma_energy_of_free_electrons_eV": 7.67, "least_unscreened_plasma_energy_over_polarisations_eV": 6.85, "polarisation_of_plasmon_and_onset": "across c", "lowest_plasmon_eV": 11.12, "interband_onset_eV": null, "reflectance_percent": {"450 nm": 84, "550 nm": 81, "633 nm": 89, "650 nm": 89}, "permittivity_at_633_nm": {"ε1": -31, "ε2": 11}, "dip_in_reflectance": {"wavelength_nm": 520, "reflectance_percent": 79}, "interband_ε2": {"0.5 eV": 102, "0.75 eV": 87, "1 eV": 75, "1.25 eV": 38, "1.5 eV": 26, "2 eV": 9.5, "3 eV": 5.3, "5 eV": 1.4}, "plasmonic_quality_−ε1/ε2_at_633_nm": 2.8, "colour_CIELAB": {"L*": 93, "a*": 5, "b*": 0, "C*": 5}, "sunlight_absorbed_by_an_opaque_piece_percent": 14, "daylight_through_a_10_nm_film_percent": 22, "width_of_hyperbolic_range_eV": 0.0, "absorption_of_a_small_sphere_in_water_um2_per_um3": {"400 to 700 nm": 7.5, "700 to 1350 nm": 1.3}, "mean_interband_ε2_from_800_to_2500_nm": 63}, "ground_state": {"method": "r²SCAN", "program": "dft", "energy_above_hull_meV_per_atom": 52, "magnetic_order": "none"}, "notes_on_the_results": {"notes": ["The free electrons' plasma energy is 7.67 eV (8.0 across c and 6.8 along c). The plasmon is given for light polarised across c, where the crystal conducts best. With the transitions between bands, the lowest plasmon lies at 11.12 eV, where that polarisation's ε₁ rises through zero and ε₂, with the free electrons' part, is 0.58.", "For light polarised across c, the ε₂ of the transitions between bands is already over 1 at 0.3 eV, the lowest energy that is looked at, so no onset is given. A clear window, in which it stays under 1 just above the plasmon, is looked for only where the plasmon lies under 5 eV.", "The absorption of a small sphere of it in water has no strong, clear peak between 0.5 and 5 eV, but rises to 189 μm² per μm³ by 5 eV. The sphere's plasmon needs ε₁ near −3.5 and a small ε₂."]}, "run_times": {"this_property": ["r²SCAN single point with independent-particle optics (10 atoms, 324 k-points, 162-point k-mesh for the optics, 113 bands, k·p interpolation between the k-points): 71 s on 4 vCPUs (AMD EPYC)."]}}